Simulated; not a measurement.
{"material": "amorphous Si₀.₆Sc₀.₄O₁.₈ on GaN", "family": "amorphous insulators on GaN and silicon carbide", "design": {"channel": "GaN", "host": "Si", "guest": "Sc", "share": 0.4, "nitrogen": 0}, "what": "one periodic stack of amorphous Si₀.₆Sc₀.₄O₁.₈ and GaN(0001), with two interfaces", "formula": "Ga120Sc16H18N120O81Si24", "method": "Quenched from the melt with the learned potential PET-MAD, and partly relaxed in r²SCAN with the channel's inner planes held. The barriers use this stack's line-up, HSE06 edges for the channel, and dielectric-dependent PBE0 edges for the vibrating glass. The channel is two mirrored halves, whose backs are capped with hydrogen and face each other across a gap.", "check_against_measurements": {"summary": "Barriers for holes were compared with 18 photoemission values from three groups, mostly of simple oxides on GaN. A change of insulator within one group's values was 0.63 eV off, against 1.03 eV for predicting no change, but among the metal oxides alone it was hardly better than predicting no change. Barriers for electrons failed the same check (1.6 eV off, no better than no change), and oxynitrides, the interface's own dipole and the other properties are unchecked.", "properties": {"barrier for holes": {"bar": "missed, with an error in a change of 0.63 eV, where 0.5 was allowed and predicting no change gives 1.03", "least_change_taken_as_resolved": "0.65 eV"}}, "failed": {"barrier for electrons": "an error in a change of 1.63 eV, against a bar of 0.50 and 1.60 for predicting no change"}}, "known_limit": "Against 12 measured cases on GaN and SiC, ten of this method's conduction edges were within about 0.8 eV, as often high as low. MgO's was about 3 eV too low, and that of an oxide of Al and Ti 1.5 eV too high. So a change in the barrier for electrons between insulators was no better than predicting none.", "caveats": ["By our own rule, a cell is partly crystallised if its cations' strongest Bragg peak is over half a perfect crystal's. Glassy ones have 0.15 to 0.4 of it, and some lie between.", "The hybrid's gaps of these glasses can miss those of real films by about 2 eV either way. Silica's is 9.9 eV against a measured 8.9 (Afanas'ev and Stesmans, 2000), and MgO's barriers on GaN are 2.3 eV for holes and 0.1 for electrons, against a measured 1.2 and 2.8 (Supardan and colleagues, 2019)."], "against_photoemission": "This very pair wasn't compared. In the check's SiO₂ on GaN, the barrier for holes is within 0.1 eV of the median of 2 series of measurements (whose values span 1.2 eV). This design may miss by another amount.", "quench_ps": 13.8, "partly_crystallised": false, "strongest_bragg_peak_of_the_cations": 0.242, "barriers_ev": {"electrons": 2.584, "holes": 2.115}, "r2scan_gap_at_one_k_point_ev": 2.217, "largest_force_left_ev_angstrom": 0.133, "structure_from_learned_potential": {"lattice_angstrom": [[9.567, 5.524, 0.0], [-9.567, 5.524, 0.0], [0.0, 0.0, 46.086]], "sites_fractional": [["Ga", 0.0003, 0.5048, 0.6096], ["Ga", 0.1597, 0.8389, 0.6096], ["Ga", 0.9943, 0.9948, 0.6068], ["Ga", 0.164, 0.3308, 0.61], ["Ga", 0.3297, 0.6647, 0.6062], ["Ga", 0.3308, 0.1666, 0.61], ["Ga", 0.4962, 0.4991, 0.6049], ["Ga", 0.6676, 0.8312, 0.6084], ["Ga", 0.5026, 0.9995, 0.6093], ["Ga", 0.6606, 0.3281, 0.6083], ["Ga", 0.8271, 0.6603, 0.6091], ["Ga", 0.8297, 0.1629, 0.6099], ["N", 0.1667, 0.6741, 0.595], ["N", 0.3341, 0.0013, 0.5964], ["N", 0.1631, 0.1639, 0.5955], ["N", 0.3267, 0.4971, 0.5935], ["N", 0.4996, 0.8297, 0.5951], ["N", 0.4934, 0.3308, 0.5941], ["N", 0.6634, 0.665, 0.5938], ["N", 0.8309, 0.9986, 0.594], ["N", 0.6668, 0.164, 0.5946], ["N", 0.8297, 0.4942, 0.5953], ["N", 0.9896, 0.8269, 0.5935], ["N", 0.9981, 0.3337, 0.597], ["Ga", 0.1664, 0.6681, 0.5525], ["Ga", 0.3336, 0.0002, 0.5533], ["Ga", 0.1668, 0.1668, 0.5527], ["Ga", 0.332, 0.4992, 0.5516], ["Ga", 0.5005, 0.8331, 0.5525], ["Ga", 0.4989, 0.3322, 0.552], ["Ga", 0.6673, 0.6673, 0.5519], ["Ga", 0.833, 0.0, 0.5521], ["Ga", 0.6671, 0.1662, 0.5526], ["Ga", 0.8329, 0.4992, 0.5528], ["Ga", 0.9984, 0.8321, 0.552], ["Ga", 0.9996, 0.3333, 0.5535], ["N", 0.0, 0.5, 0.5386], ["N", 0.1667, 0.8333, 0.5386], ["N", 0.0, 0.0, 0.5386], ["N", 0.1667, 0.3333, 0.5386], ["N", 0.3333, 0.6667, 0.5386], ["N", 0.3333, 0.1667, 0.5386], ["N", 0.5, 0.5, 0.5386], ["N", 0.6667, 0.8333, 0.5386], ["N", 0.5, 0.0, 0.5386], ["N", 0.6667, 0.3333, 0.5386], ["N", 0.8333, 0.6667, 0.5386], ["N", 0.8333, 0.1667, 0.5386], ["Ga", 0.0, 0.5, 0.4961], ["Ga", 0.1667, 0.8333, 0.4961], ["Ga", 0.0, 0.0, 0.4961], ["Ga", 0.1667, 0.3333, 0.4961], ["Ga", 0.3333, 0.6667, 0.4961], ["Ga", 0.3333, 0.1667, 0.4961], ["Ga", 0.5, 0.5, 0.4961], ["Ga", 0.6667, 0.8333, 0.4961], ["Ga", 0.5, 0.0, 0.4961], ["Ga", 0.6667, 0.3333, 0.4961], ["Ga", 0.8333, 0.6667, 0.4961], ["Ga", 0.8333, 0.1667, 0.4961], ["N", 0.1667, 0.6667, 0.4822], ["N", 0.3333, 1.0, 0.4822], ["N", 0.1667, 0.1667, 0.4822], ["N", 0.3333, 0.5, 0.4822], ["N", 0.5, 0.8333, 0.4822], ["N", 0.5, 0.3333, 0.4822], ["N", 0.6667, 0.6667, 0.4822], ["N", 0.8333, 1.0, 0.4822], ["N", 0.6667, 0.1667, 0.4822], ["N", 0.8333, 0.5, 0.4822], ["N", 0.0, 0.8333, 0.4822], ["N", 1.0, 0.3333, 0.4822], ["Ga", 0.1667, 0.6667, 0.4397], ["Ga", 0.3333, 1.0, 0.4397], ["Ga", 0.1667, 0.1667, 0.4397], ["Ga", 0.3333, 0.5, 0.4397], ["Ga", 0.5, 0.8333, 0.4397], ["Ga", 0.5, 0.3333, 0.4397], ["Ga", 0.6667, 0.6667, 0.4397], ["Ga", 0.8333, 1.0, 0.4397], ["Ga", 0.6667, 0.1667, 0.4397], ["Ga", 0.8333, 0.5, 0.4397], ["Ga", 0.0, 0.8333, 0.4397], ["Ga", 1.0, 0.3333, 0.4397], ["N", 0.0, 0.5, 0.4259], ["N", 0.1667, 0.8333, 0.4259], ["N", 0.0, 0.0, 0.4259], ["N", 0.1667, 0.3333, 0.4259], ["N", 0.3333, 0.6667, 0.4259], ["N", 0.3333, 0.1667, 0.4259], ["N", 0.5, 0.5, 0.4259], ["N", 0.6667, 0.8333, 0.4259], ["N", 0.5, 0.0, 0.4259], ["N", 0.6667, 0.3333, 0.4259], ["N", 0.8333, 0.6667, 0.4259], ["N", 0.8333, 0.1667, 0.4259], ["Ga", 0.0, 0.5, 0.3834], ["Ga", 0.1667, 0.8333, 0.3834], ["Ga", 0.0, 0.0, 0.3834], ["Ga", 0.1667, 0.3333, 0.3834], ["Ga", 0.3333, 0.6667, 0.3834], ["Ga", 0.3333, 0.1667, 0.3834], ["Ga", 0.5, 0.5, 0.3834], ["Ga", 0.6667, 0.8333, 0.3834], ["Ga", 0.5, 0.0, 0.3834], ["Ga", 0.6667, 0.3333, 0.3834], ["Ga", 0.8333, 0.6667, 0.3834], ["Ga", 0.8333, 0.1667, 0.3834], ["N", 0.1667, 0.6667, 0.3695], ["N", 0.3333, 1.0, 0.3695], ["N", 0.1667, 0.1667, 0.3695], ["N", 0.3333, 0.5, 0.3695], ["N", 0.5, 0.8333, 0.3695], ["N", 0.5, 0.3333, 0.3695], ["N", 0.6667, 0.6667, 0.3695], ["N", 0.8333, 1.0, 0.3695], ["N", 0.6667, 0.1667, 0.3695], ["N", 0.8333, 0.5, 0.3695], ["N", 0.0, 0.8333, 0.3695], ["N", 1.0, 0.3333, 0.3695], ["H", 0.3333, 1.0, 0.3474], ["H", 0.1667, 0.1667, 0.3474], ["H", 0.3333, 0.5, 0.3474], ["H", 0.5, 0.8333, 0.3474], ["H", 0.6667, 0.6667, 0.3474], ["H", 0.6667, 0.1667, 0.3474], ["H", 0.8333, 0.5, 0.3474], ["H", 0.0, 0.8333, 0.3474], ["H", 1.0, 0.3333, 0.3474], ["Ga", 0.0031, 0.5003, 0.0022], ["Ga", 0.1683, 0.8321, 0.0003], ["Ga", 0.9961, 0.9968, 0.998], ["Ga", 0.1651, 0.328, 0.9999], ["Ga", 0.334, 0.6626, 0.0032], ["Ga", 0.3368, 0.1653, 0.0001], ["Ga", 0.5001, 0.4925, 0.9979], ["Ga", 0.6689, 0.8324, 0.0021], ["Ga", 0.4971, 0.9969, 0.998], ["Ga", 0.6676, 0.3307, 0.001], ["Ga", 0.8372, 0.662, 0.9945], ["Ga", 0.8331, 0.1669, 0.0029], ["N", 0.1704, 0.6684, 0.0156], ["N", 0.3349, 0.9986, 0.0141], ["N", 0.1653, 0.1618, 0.0124], ["N", 0.3345, 0.494, 0.014], ["N", 0.5005, 0.8322, 0.0138], ["N", 0.5009, 0.332, 0.0153], ["N", 0.6688, 0.6625, 0.0113], ["N", 0.8339, 0.9976, 0.0156], ["N", 0.6617, 0.1606, 0.0141], ["N", 0.8353, 0.4998, 0.0133], ["N", 0.998, 0.8305, 0.0118], ["N", 0.002, 0.3319, 0.0152], ["Ga", 0.1672, 0.6675, 0.0571], ["Ga", 0.334, 0.0, 0.0561], ["Ga", 0.1664, 0.1656, 0.0555], ["Ga", 0.334, 0.4982, 0.0563], ["Ga", 0.5003, 0.8343, 0.0564], ["Ga", 0.4999, 0.3334, 0.0565], ["Ga", 0.6674, 0.6648, 0.0549], ["Ga", 0.8341, 0.9996, 0.0569], ["Ga", 0.6651, 0.1656, 0.0563], ["Ga", 0.8333, 0.5008, 0.0557], ["Ga", 0.9988, 0.8325, 0.0549], ["Ga", 0.0008, 0.3335, 0.0569], ["N", 0.0, 0.5, 0.0702], ["N", 0.1667, 0.8333, 0.0702], ["N", 0.0, 0.0, 0.0702], ["N", 0.1667, 0.3333, 0.0702], ["N", 0.3333, 0.6667, 0.0702], ["N", 0.3333, 0.1667, 0.0702], ["N", 0.5, 0.5, 0.0702], ["N", 0.6667, 0.8333, 0.0702], ["N", 0.5, 0.0, 0.0702], ["N", 0.6667, 0.3333, 0.0702], ["N", 0.8333, 0.6667, 0.0702], ["N", 0.8333, 0.1667, 0.0702], ["Ga", 0.0, 0.5, 0.1127], ["Ga", 0.1667, 0.8333, 0.1127], ["Ga", 0.0, 0.0, 0.1127], ["Ga", 0.1667, 0.3333, 0.1127], ["Ga", 0.3333, 0.6667, 0.1127], ["Ga", 0.3333, 0.1667, 0.1127], ["Ga", 0.5, 0.5, 0.1127], ["Ga", 0.6667, 0.8333, 0.1127], ["Ga", 0.5, 0.0, 0.1127], ["Ga", 0.6667, 0.3333, 0.1127], ["Ga", 0.8333, 0.6667, 0.1127], ["Ga", 0.8333, 0.1667, 0.1127], ["N", 0.1667, 0.6667, 0.1266], ["N", 0.3333, 1.0, 0.1266], ["N", 0.1667, 0.1667, 0.1266], ["N", 0.3333, 0.5, 0.1266], ["N", 0.5, 0.8333, 0.1266], ["N", 0.5, 0.3333, 0.1266], ["N", 0.6667, 0.6667, 0.1266], ["N", 0.8333, 1.0, 0.1266], ["N", 0.6667, 0.1667, 0.1266], ["N", 0.8333, 0.5, 0.1266], ["N", 0.0, 0.8333, 0.1266], ["N", 1.0, 0.3333, 0.1266], ["Ga", 0.1667, 0.6667, 0.1691], ["Ga", 0.3333, 1.0, 0.1691], ["Ga", 0.1667, 0.1667, 0.1691], ["Ga", 0.3333, 0.5, 0.1691], ["Ga", 0.5, 0.8333, 0.1691], ["Ga", 0.5, 0.3333, 0.1691], ["Ga", 0.6667, 0.6667, 0.1691], ["Ga", 0.8333, 1.0, 0.1691], ["Ga", 0.6667, 0.1667, 0.1691], ["Ga", 0.8333, 0.5, 0.1691], ["Ga", 0.0, 0.8333, 0.1691], ["Ga", 1.0, 0.3333, 0.1691], ["N", 0.0, 0.5, 0.183], ["N", 0.1667, 0.8333, 0.183], ["N", 0.0, 0.0, 0.183], ["N", 0.1667, 0.3333, 0.183], ["N", 0.3333, 0.6667, 0.183], ["N", 0.3333, 0.1667, 0.183], ["N", 0.5, 0.5, 0.183], ["N", 0.6667, 0.8333, 0.183], ["N", 0.5, 0.0, 0.183], ["N", 0.6667, 0.3333, 0.183], ["N", 0.8333, 0.6667, 0.183], ["N", 0.8333, 0.1667, 0.183], ["Ga", 0.0, 0.5, 0.2254], ["Ga", 0.1667, 0.8333, 0.2254], ["Ga", 0.0, 0.0, 0.2254], ["Ga", 0.1667, 0.3333, 0.2254], ["Ga", 0.3333, 0.6667, 0.2254], ["Ga", 0.3333, 0.1667, 0.2254], ["Ga", 0.5, 0.5, 0.2254], ["Ga", 0.6667, 0.8333, 0.2254], ["Ga", 0.5, 0.0, 0.2254], ["Ga", 0.6667, 0.3333, 0.2254], ["Ga", 0.8333, 0.6667, 0.2254], ["Ga", 0.8333, 0.1667, 0.2254], ["N", 0.1667, 0.6667, 0.2393], ["N", 0.3333, 1.0, 0.2393], ["N", 0.1667, 0.1667, 0.2393], ["N", 0.3333, 0.5, 0.2393], ["N", 0.5, 0.8333, 0.2393], ["N", 0.5, 0.3333, 0.2393], ["N", 0.6667, 0.6667, 0.2393], ["N", 0.8333, 1.0, 0.2393], ["N", 0.6667, 0.1667, 0.2393], ["N", 0.8333, 0.5, 0.2393], ["N", 0.0, 0.8333, 0.2393], ["N", 1.0, 0.3333, 0.2393], ["H", 0.3333, 1.0, 0.2614], ["H", 0.1667, 0.1667, 0.2614], ["H", 0.3333, 0.5, 0.2614], ["H", 0.5, 0.8333, 0.2614], ["H", 0.6667, 0.6667, 0.2614], ["H", 0.6667, 0.1667, 0.2614], ["H", 0.8333, 0.5, 0.2614], ["H", 0.0, 0.8333, 0.2614], ["H", 1.0, 0.3333, 0.2614], ["O", 0.788, 0.6273, 0.6473], ["O", 0.8869, 0.5316, 0.7173], ["O", 0.7904, 0.4797, 0.9084], ["O", 0.5311, 0.7367, 0.7473], ["O", 0.8253, 0.1523, 0.9639], ["O", 0.1267, 0.9523, 0.866], ["Sc", 0.6581, 0.6271, 0.6717], ["O", 0.7206, 0.1005, 0.7824], ["O", 0.7053, 0.2105, 0.8991], ["O", 0.9556, 0.0057, 0.959], ["Sc", 0.0693, 0.2984, 0.8471], ["O", 0.3532, 0.7212, 0.8573], ["Si", 0.2403, 0.0543, 0.8901], ["O", 0.5577, 0.8377, 0.8026], ["O", 0.1521, 0.1941, 0.7364], ["Sc", 0.564, 0.8397, 0.8526], ["Sc", 0.3469, 0.6433, 0.723], ["O", 0.1849, 0.4644, 0.7452], ["Sc", 0.16, 0.6457, 0.8924], ["Si", 0.8675, 0.2475, 0.7887], ["Si", 0.5679, 0.9927, 0.7959], ["O", 0.2505, 0.4875, 0.822], ["O", 0.637, 0.3477, 0.8611], ["O", 0.48, 0.5103, 0.6454], ["O", 0.7081, 0.0175, 0.8653], ["O", 0.4518, 0.8448, 0.7024], ["O", 0.2016, 0.3506, 0.6498], ["O", 0.8153, 0.9687, 0.6968], ["O", 0.4279, 0.0536, 0.6926], ["Si", 0.1469, 0.3111, 0.7573], ["O", 0.2956, 0.989, 0.9136], ["O", 0.1857, 0.8429, 0.9612], ["O", 0.9924, 0.0265, 0.6502], ["O", 0.372, 0.1549, 0.8688], ["O", 0.2296, 0.3728, 0.8779], ["O", 0.9852, 0.2418, 0.7684], ["Si", 0.8737, 0.641, 0.9209], ["Sc", 0.1169, 0.2816, 0.9128], ["Sc", 0.9021, 0.7606, 0.7844], ["O", 0.7843, 0.5679, 0.8055], ["O", 0.6497, 0.3242, 0.962], ["O", 0.9524, 0.2282, 0.8854], ["Sc", 0.4944, 0.7871, 0.9359], ["O", 0.4623, 0.951, 0.957], ["Si", 0.8289, 0.9928, 0.6625], ["O", 0.2648, 0.3344, 0.7822], ["O", 0.6167, 0.4303, 0.6969], ["O", 0.0296, 0.6954, 0.9087], ["Si", 0.7296, 0.4284, 0.7844], ["Si", 0.14, 0.0161, 0.8324], ["O", 0.9673, 0.9227, 0.7458], ["Sc", 0.4808, 0.1714, 0.8323], ["Si", 0.739, 0.5223, 0.7207], ["Si", 0.3115, 0.8989, 0.939], ["O", 0.2347, 0.9986, 0.747], ["O", 0.0946, 0.5317, 0.8548], ["Sc", 0.6352, 0.5093, 0.8383], ["O", 0.1639, 0.5903, 0.6987], ["Sc", 0.4845, 0.2473, 0.6761], ["O", 0.051, 0.5206, 0.9642], ["O", 0.3272, 0.7851, 0.9181], ["Sc", 0.0559, 0.5778, 0.74], ["Si", 0.7849, 0.1232, 0.8912], ["O", 0.9136, 0.2686, 0.8215], ["Sc", 0.7715, 0.8521, 0.7316], ["Si", 0.5098, 0.3175, 0.9497], ["Si", 0.8175, 0.0139, 0.9509], ["Si", 0.6614, 0.6884, 0.886], ["Si", 0.1764, 0.5067, 0.9513], ["O", 0.4211, 0.383, 0.8323], ["O", 0.854, 0.6551, 0.9552], ["O", 0.8221, 0.1221, 0.6487], ["O", 0.5923, 0.2713, 0.6444], ["O", 0.3344, 0.6328, 0.962], ["O", 0.2553, 0.7499, 0.7448], ["O", 0.3037, 0.6168, 0.6482], ["O", 0.7455, 0.6754, 0.7143], ["O", 0.6745, 0.8661, 0.9616], ["O", 0.5649, 0.5209, 0.8815], ["Sc", 0.3773, 0.9436, 0.7329], ["O", 0.5002, 0.4568, 0.9584], ["O", 0.2644, 0.8093, 0.6638], ["O", 0.2102, 0.168, 0.9059], ["O", 0.3905, 0.5324, 0.6935], ["O", 0.0251, 0.703, 0.7676], ["O", 0.7849, 0.0216, 0.917], ["O", 0.0397, 0.8825, 0.8115], ["O", 0.112, 0.8892, 0.6441], ["O", 0.3693, 0.1791, 0.9611], ["O", 0.6778, 0.727, 0.8507], ["O", 0.1613, 0.494, 0.9167], ["Si", 0.1205, 0.0331, 0.7325], ["O", 0.5229, 0.3035, 0.9139], ["Si", 0.1762, 0.6395, 0.6659], ["Si", 0.6684, 0.3355, 0.8959], ["O", 0.523, 0.9714, 0.6475], ["O", 0.4969, 0.5773, 0.7958], ["O", 0.7391, 0.7896, 0.7764], ["O", 0.0362, 0.5593, 0.6476], ["O", 0.7127, 0.8379, 0.6485], ["Si", 0.3355, 0.4908, 0.6609], ["Sc", 0.3857, 0.339, 0.8802], ["Sc", 0.2118, 0.855, 0.7867], ["O", 0.4492, 0.9758, 0.7734], ["O", 0.1094, 0.1443, 0.8341], ["O", 0.5698, 0.7556, 0.8983], ["O", 0.6851, 0.4724, 0.754], ["O", 0.8008, 0.7223, 0.9036], ["O", 0.535, 0.0254, 0.8278], ["Si", 0.231, 0.6203, 0.8346], ["O", 0.286, 0.0449, 0.816], ["O", 0.1644, 0.3547, 0.9591], ["Si", 0.424, 0.9202, 0.6749], ["O", 0.1278, 0.0146, 0.6972], ["Si", 0.1351, 0.0202, 0.6624], ["Si", 0.5747, 0.7297, 0.7802], ["Si", 0.3547, 0.4395, 0.8077], ["O", 0.5975, 0.3138, 0.8022], ["O", 0.2232, 0.7114, 0.8087], ["O", 0.8458, 0.3794, 0.7767], ["O", 0.289, 0.1534, 0.6518]]}, "structure_after_r2scan": {"lattice_angstrom": [[9.567, 5.524, 0.0], [-9.567, 5.524, 0.0], [0.0, 0.0, 46.086]], "sites_fractional": [["Ga", 0.0025, 0.507, 0.6098], ["Ga", 0.1622, 0.8415, 0.6099], ["Ga", 0.9968, 0.9968, 0.6071], ["Ga", 0.1667, 0.3334, 0.6104], ["Ga", 0.3317, 0.6666, 0.6063], ["Ga", 0.3324, 0.1685, 0.6099], ["Ga", 0.4985, 0.5011, 0.6051], ["Ga", 0.6703, 0.8338, 0.6086], ["Ga", 0.5041, 0.0009, 0.6091], ["Ga", 0.663, 0.33, 0.6087], ["Ga", 0.8294, 0.6621, 0.6093], ["Ga", 0.8319, 0.1656, 0.6099], ["N", 0.169, 0.6765, 0.5951], ["N", 0.3359, 0.0033, 0.5963], ["N", 0.1648, 0.1662, 0.5955], ["N", 0.3289, 0.499, 0.5936], ["N", 0.5018, 0.8313, 0.5952], ["N", 0.4957, 0.3326, 0.5944], ["N", 0.6656, 0.6672, 0.5939], ["N", 0.8335, 0.0008, 0.5941], ["N", 0.6683, 0.1658, 0.5946], ["N", 0.832, 0.4963, 0.5954], ["N", 0.9921, 0.8291, 0.5938], ["N", 0.0008, 0.3362, 0.5971], ["Ga", 0.1666, 0.6685, 0.5526], ["Ga", 0.3337, 0.0004, 0.5532], ["Ga", 0.1668, 0.1671, 0.5528], ["Ga", 0.3322, 0.4994, 0.5517], ["Ga", 0.5009, 0.8333, 0.5525], ["Ga", 0.4992, 0.3324, 0.5522], ["Ga", 0.6676, 0.6677, 0.5521], ["Ga", 0.8333, 0.0003, 0.5522], ["Ga", 0.6673, 0.1666, 0.5527], ["Ga", 0.8332, 0.4995, 0.553], ["Ga", 0.9985, 0.8323, 0.5521], ["Ga", 0.0001, 0.3337, 0.5536], ["N", 0.0, 0.5, 0.5386], ["N", 0.1667, 0.8333, 0.5386], ["N", 0.0, 0.0, 0.5386], ["N", 0.1667, 0.3333, 0.5386], ["N", 0.3333, 0.6667, 0.5386], ["N", 0.3333, 0.1667, 0.5386], ["N", 0.5, 0.5, 0.5386], ["N", 0.6667, 0.8333, 0.5386], ["N", 0.5, 0.0, 0.5386], ["N", 0.6667, 0.3333, 0.5386], ["N", 0.8333, 0.6667, 0.5386], ["N", 0.8333, 0.1667, 0.5386], ["Ga", 0.0, 0.5, 0.4961], ["Ga", 0.1667, 0.8333, 0.4961], ["Ga", 0.0, 0.0, 0.4961], ["Ga", 0.1667, 0.3333, 0.4961], ["Ga", 0.3333, 0.6667, 0.4961], ["Ga", 0.3333, 0.1667, 0.4961], ["Ga", 0.5, 0.5, 0.4961], ["Ga", 0.6667, 0.8333, 0.4961], ["Ga", 0.5, 0.0, 0.4961], ["Ga", 0.6667, 0.3333, 0.4961], ["Ga", 0.8333, 0.6667, 0.4961], ["Ga", 0.8333, 0.1667, 0.4961], ["N", 0.1667, 0.6667, 0.4822], ["N", 0.3333, 1.0, 0.4822], ["N", 0.1667, 0.1667, 0.4822], ["N", 0.3333, 0.5, 0.4822], ["N", 0.5, 0.8333, 0.4822], ["N", 0.5, 0.3333, 0.4822], ["N", 0.6667, 0.6667, 0.4822], ["N", 0.8333, 1.0, 0.4822], ["N", 0.6667, 0.1667, 0.4822], ["N", 0.8333, 0.5, 0.4822], ["N", 0.0, 0.8333, 0.4822], ["N", 1.0, 0.3333, 0.4822], ["Ga", 0.1667, 0.6667, 0.4397], ["Ga", 0.3333, 1.0, 0.4397], ["Ga", 0.1667, 0.1667, 0.4397], ["Ga", 0.3333, 0.5, 0.4397], ["Ga", 0.5, 0.8333, 0.4397], ["Ga", 0.5, 0.3333, 0.4397], ["Ga", 0.6667, 0.6667, 0.4397], ["Ga", 0.8333, 1.0, 0.4397], ["Ga", 0.6667, 0.1667, 0.4397], ["Ga", 0.8333, 0.5, 0.4397], ["Ga", 0.0, 0.8333, 0.4397], ["Ga", 1.0, 0.3333, 0.4397], ["N", 0.0, 0.5, 0.4259], ["N", 0.1667, 0.8333, 0.4259], ["N", 0.0, 0.0, 0.4259], ["N", 0.1667, 0.3333, 0.4259], ["N", 0.3333, 0.6667, 0.4259], ["N", 0.3333, 0.1667, 0.4259], ["N", 0.5, 0.5, 0.4259], ["N", 0.6667, 0.8333, 0.4259], ["N", 0.5, 0.0, 0.4259], ["N", 0.6667, 0.3333, 0.4259], ["N", 0.8333, 0.6667, 0.4259], ["N", 0.8333, 0.1667, 0.4259], ["Ga", 0.0, 0.5, 0.3834], ["Ga", 0.1667, 0.8333, 0.3834], ["Ga", 0.0, 0.0, 0.3834], ["Ga", 0.1667, 0.3333, 0.3834], ["Ga", 0.3333, 0.6667, 0.3834], ["Ga", 0.3333, 0.1667, 0.3834], ["Ga", 0.5, 0.5, 0.3834], ["Ga", 0.6667, 0.8333, 0.3834], ["Ga", 0.5, 0.0, 0.3834], ["Ga", 0.6667, 0.3333, 0.3834], ["Ga", 0.8333, 0.6667, 0.3834], ["Ga", 0.8333, 0.1667, 0.3834], ["N", 0.1667, 0.6667, 0.3695], ["N", 0.3333, 1.0, 0.3695], ["N", 0.1667, 0.1667, 0.3695], ["N", 0.3333, 0.5, 0.3695], ["N", 0.5, 0.8333, 0.3695], ["N", 0.5, 0.3333, 0.3695], ["N", 0.6667, 0.6667, 0.3695], ["N", 0.8333, 1.0, 0.3695], ["N", 0.6667, 0.1667, 0.3695], ["N", 0.8333, 0.5, 0.3695], ["N", 0.0, 0.8333, 0.3695], ["N", 1.0, 0.3333, 0.3695], ["H", 0.3333, 1.0, 0.3474], ["H", 0.1667, 0.1667, 0.3474], ["H", 0.3333, 0.5, 0.3474], ["H", 0.5, 0.8333, 0.3474], ["H", 0.6667, 0.6667, 0.3474], ["H", 0.6667, 0.1667, 0.3474], ["H", 0.8333, 0.5, 0.3474], ["H", 0.0, 0.8333, 0.3474], ["H", 1.0, 0.3333, 0.3474], ["Ga", 0.0031, 0.5025, 0.0021], ["Ga", 0.1686, 0.8348, 0.0003], ["Ga", 0.9969, 0.9993, 0.9983], ["Ga", 0.1654, 0.3307, 0.9996], ["Ga", 0.3342, 0.6647, 0.0033], ["Ga", 0.3374, 0.1678, 0.0001], ["Ga", 0.5005, 0.4949, 0.9982], ["Ga", 0.6701, 0.836, 0.0015], ["Ga", 0.4974, 0.9997, 0.9984], ["Ga", 0.6681, 0.3331, 0.0012], ["Ga", 0.8375, 0.6649, 0.9953], ["Ga", 0.8336, 0.1693, 0.0032], ["N", 0.1709, 0.6709, 0.0155], ["N", 0.3354, 0.0012, 0.0142], ["N", 0.1662, 0.1647, 0.0123], ["N", 0.3348, 0.4961, 0.0139], ["N", 0.5013, 0.8344, 0.0135], ["N", 0.5014, 0.3343, 0.0154], ["N", 0.6692, 0.6657, 0.0112], ["N", 0.8344, 0.9999, 0.0155], ["N", 0.6623, 0.1631, 0.0142], ["N", 0.8358, 0.5021, 0.0135], ["N", 0.9988, 0.8331, 0.0121], ["N", 0.0029, 0.3345, 0.0151], ["Ga", 0.1671, 0.6679, 0.0571], ["Ga", 0.334, 0.0004, 0.0561], ["Ga", 0.1664, 0.1661, 0.0555], ["Ga", 0.3339, 0.4985, 0.0563], ["Ga", 0.5006, 0.8346, 0.0563], ["Ga", 0.4999, 0.3336, 0.0566], ["Ga", 0.6674, 0.6656, 0.055], ["Ga", 0.834, 0.9998, 0.0569], ["Ga", 0.665, 0.1658, 0.0564], ["Ga", 0.8334, 0.501, 0.0559], ["Ga", 0.999, 0.833, 0.0551], ["Ga", 0.001, 0.3338, 0.0569], ["N", 0.0, 0.5, 0.0702], ["N", 0.1667, 0.8333, 0.0702], ["N", 0.0, 0.0, 0.0702], ["N", 0.1667, 0.3333, 0.0702], ["N", 0.3333, 0.6667, 0.0702], ["N", 0.3333, 0.1667, 0.0702], ["N", 0.5, 0.5, 0.0702], ["N", 0.6667, 0.8333, 0.0702], ["N", 0.5, 0.0, 0.0702], ["N", 0.6667, 0.3333, 0.0702], ["N", 0.8333, 0.6667, 0.0702], ["N", 0.8333, 0.1667, 0.0702], ["Ga", 0.0, 0.5, 0.1127], ["Ga", 0.1667, 0.8333, 0.1127], ["Ga", 0.0, 0.0, 0.1127], ["Ga", 0.1667, 0.3333, 0.1127], ["Ga", 0.3333, 0.6667, 0.1127], ["Ga", 0.3333, 0.1667, 0.1127], ["Ga", 0.5, 0.5, 0.1127], ["Ga", 0.6667, 0.8333, 0.1127], ["Ga", 0.5, 0.0, 0.1127], ["Ga", 0.6667, 0.3333, 0.1127], ["Ga", 0.8333, 0.6667, 0.1127], ["Ga", 0.8333, 0.1667, 0.1127], ["N", 0.1667, 0.6667, 0.1266], ["N", 0.3333, 1.0, 0.1266], ["N", 0.1667, 0.1667, 0.1266], ["N", 0.3333, 0.5, 0.1266], ["N", 0.5, 0.8333, 0.1266], ["N", 0.5, 0.3333, 0.1266], ["N", 0.6667, 0.6667, 0.1266], ["N", 0.8333, 1.0, 0.1266], ["N", 0.6667, 0.1667, 0.1266], ["N", 0.8333, 0.5, 0.1266], ["N", 0.0, 0.8333, 0.1266], ["N", 1.0, 0.3333, 0.1266], ["Ga", 0.1667, 0.6667, 0.1691], ["Ga", 0.3333, 1.0, 0.1691], ["Ga", 0.1667, 0.1667, 0.1691], ["Ga", 0.3333, 0.5, 0.1691], ["Ga", 0.5, 0.8333, 0.1691], ["Ga", 0.5, 0.3333, 0.1691], ["Ga", 0.6667, 0.6667, 0.1691], ["Ga", 0.8333, 1.0, 0.1691], ["Ga", 0.6667, 0.1667, 0.1691], ["Ga", 0.8333, 0.5, 0.1691], ["Ga", 0.0, 0.8333, 0.1691], ["Ga", 1.0, 0.3333, 0.1691], ["N", 0.0, 0.5, 0.183], ["N", 0.1667, 0.8333, 0.183], ["N", 0.0, 0.0, 0.183], ["N", 0.1667, 0.3333, 0.183], ["N", 0.3333, 0.6667, 0.183], ["N", 0.3333, 0.1667, 0.183], ["N", 0.5, 0.5, 0.183], ["N", 0.6667, 0.8333, 0.183], ["N", 0.5, 0.0, 0.183], ["N", 0.6667, 0.3333, 0.183], ["N", 0.8333, 0.6667, 0.183], ["N", 0.8333, 0.1667, 0.183], ["Ga", 0.0, 0.5, 0.2254], ["Ga", 0.1667, 0.8333, 0.2254], ["Ga", 0.0, 0.0, 0.2254], ["Ga", 0.1667, 0.3333, 0.2254], ["Ga", 0.3333, 0.6667, 0.2254], ["Ga", 0.3333, 0.1667, 0.2254], ["Ga", 0.5, 0.5, 0.2254], ["Ga", 0.6667, 0.8333, 0.2254], ["Ga", 0.5, 0.0, 0.2254], ["Ga", 0.6667, 0.3333, 0.2254], ["Ga", 0.8333, 0.6667, 0.2254], ["Ga", 0.8333, 0.1667, 0.2254], ["N", 0.1667, 0.6667, 0.2393], ["N", 0.3333, 1.0, 0.2393], ["N", 0.1667, 0.1667, 0.2393], ["N", 0.3333, 0.5, 0.2393], ["N", 0.5, 0.8333, 0.2393], ["N", 0.5, 0.3333, 0.2393], ["N", 0.6667, 0.6667, 0.2393], ["N", 0.8333, 1.0, 0.2393], ["N", 0.6667, 0.1667, 0.2393], ["N", 0.8333, 0.5, 0.2393], ["N", 0.0, 0.8333, 0.2393], ["N", 1.0, 0.3333, 0.2393], ["H", 0.3333, 1.0, 0.2614], ["H", 0.1667, 0.1667, 0.2614], ["H", 0.3333, 0.5, 0.2614], ["H", 0.5, 0.8333, 0.2614], ["H", 0.6667, 0.6667, 0.2614], ["H", 0.6667, 0.1667, 0.2614], ["H", 0.8333, 0.5, 0.2614], ["H", 0.0, 0.8333, 0.2614], ["H", 1.0, 0.3333, 0.2614], ["O", 0.7934, 0.6351, 0.6475], ["O", 0.8961, 0.5461, 0.7172], ["O", 0.794, 0.4917, 0.9088], ["O", 0.5413, 0.7552, 0.7471], ["O", 0.8262, 0.1575, 0.9642], ["O", 0.1336, 0.964, 0.8655], ["Sc", 0.663, 0.6365, 0.6717], ["O", 0.7307, 0.1165, 0.7826], ["O", 0.7135, 0.2244, 0.8987], ["O", 0.9574, 0.0104, 0.9594], ["Sc", 0.0796, 0.3145, 0.8466], ["O", 0.3645, 0.7346, 0.8574], ["Si", 0.247, 0.0658, 0.8896], ["O", 0.5701, 0.8555, 0.8025], ["O", 0.1621, 0.2054, 0.737], ["Sc", 0.5731, 0.8585, 0.852], ["Sc", 0.3538, 0.6524, 0.7233], ["O", 0.1985, 0.4766, 0.746], ["Sc", 0.16, 0.6552, 0.8927], ["Si", 0.8779, 0.2632, 0.7886], ["Si", 0.5773, 0.0096, 0.7959], ["O", 0.2603, 0.5013, 0.8225], ["O", 0.6416, 0.3644, 0.8614], ["O", 0.4848, 0.5157, 0.6455], ["O", 0.7206, 0.0333, 0.8648], ["O", 0.4555, 0.8531, 0.702], ["O", 0.2065, 0.3568, 0.6501], ["O", 0.8213, 0.9794, 0.697], ["O", 0.4278, 0.06, 0.6921], ["Si", 0.1575, 0.3226, 0.758], ["O", 0.3, 0.9996, 0.9135], ["O", 0.1866, 0.8512, 0.9613], ["O", 0.9963, 0.0333, 0.6503], ["O", 0.3794, 0.1662, 0.8686], ["O", 0.2383, 0.3869, 0.8781], ["O", 0.9957, 0.2554, 0.7687], ["Si", 0.8762, 0.6523, 0.9218], ["Sc", 0.1212, 0.2911, 0.9123], ["Sc", 0.9078, 0.7679, 0.7846], ["O", 0.788, 0.5745, 0.8065], ["O", 0.6507, 0.3288, 0.9622], ["O", 0.9617, 0.2481, 0.8843], ["Sc", 0.4922, 0.7945, 0.9365], ["O", 0.4622, 0.957, 0.9573], ["Si", 0.8334, 0.0004, 0.6627], ["O", 0.2736, 0.3447, 0.783], ["O", 0.6227, 0.439, 0.6978], ["O", 0.0317, 0.7082, 0.9091], ["Si", 0.7383, 0.4388, 0.7845], ["Si", 0.1465, 0.0287, 0.8321], ["O", 0.9749, 0.9331, 0.7457], ["Sc", 0.4877, 0.1864, 0.8314], ["Si", 0.7477, 0.5353, 0.7207], ["Si", 0.3122, 0.9081, 0.9391], ["O", 0.2418, 0.0082, 0.7468], ["O", 0.1041, 0.5488, 0.8546], ["Sc", 0.6471, 0.5326, 0.8404], ["O", 0.1707, 0.5965, 0.6988], ["Sc", 0.4915, 0.257, 0.6764], ["O", 0.0499, 0.5244, 0.9641], ["O", 0.3266, 0.7932, 0.9183], ["Sc", 0.0626, 0.5887, 0.7405], ["Si", 0.7958, 0.1397, 0.8907], ["O", 0.9235, 0.2852, 0.8215], ["Sc", 0.7795, 0.8633, 0.7317], ["Si", 0.5115, 0.3226, 0.9498], ["Si", 0.8221, 0.022, 0.9505], ["Si", 0.6652, 0.7039, 0.8874], ["Si", 0.1759, 0.5119, 0.9512], ["O", 0.4359, 0.4006, 0.832], ["O", 0.8555, 0.6618, 0.956], ["O", 0.8261, 0.129, 0.6487], ["O", 0.6024, 0.2822, 0.6454], ["O", 0.3339, 0.6378, 0.962], ["O", 0.2625, 0.76, 0.7447], ["O", 0.3089, 0.6223, 0.6482], ["O", 0.7522, 0.6868, 0.7138], ["O", 0.6767, 0.8744, 0.9606], ["O", 0.5678, 0.5364, 0.8832], ["Sc", 0.3849, 0.9532, 0.7328], ["O", 0.5007, 0.4611, 0.9586], ["O", 0.2668, 0.8139, 0.6634], ["O", 0.2158, 0.1788, 0.9053], ["O", 0.3987, 0.5419, 0.6935], ["O", 0.0339, 0.7139, 0.7681], ["O", 0.8054, 0.0426, 0.9164], ["O", 0.0454, 0.8947, 0.8114], ["O", 0.1184, 0.8997, 0.6441], ["O", 0.3713, 0.1839, 0.961], ["O", 0.6847, 0.7404, 0.8519], ["O", 0.1626, 0.503, 0.9165], ["Si", 0.1281, 0.0437, 0.7326], ["O", 0.5271, 0.3116, 0.9139], ["Si", 0.1808, 0.644, 0.666], ["Si", 0.6734, 0.3475, 0.896], ["O", 0.5253, 0.9775, 0.6474], ["O", 0.5025, 0.5939, 0.7953], ["O", 0.7472, 0.8004, 0.7764], ["O", 0.0409, 0.5625, 0.6477], ["O", 0.7168, 0.8448, 0.6488], ["Si", 0.341, 0.4969, 0.6612], ["Sc", 0.3925, 0.3507, 0.8799], ["Sc", 0.22, 0.8693, 0.7869], ["O", 0.4576, 0.9889, 0.7733], ["O", 0.1201, 0.1593, 0.8342], ["O", 0.5769, 0.7752, 0.8991], ["O", 0.6992, 0.4922, 0.7546], ["O", 0.8031, 0.7349, 0.9051], ["O", 0.5423, 0.0389, 0.828], ["Si", 0.242, 0.6359, 0.8347], ["O", 0.2923, 0.0569, 0.8157], ["O", 0.1645, 0.3599, 0.9587], ["Si", 0.4257, 0.927, 0.6746], ["O", 0.1343, 0.0264, 0.6971], ["Si", 0.1412, 0.0304, 0.6625], ["Si", 0.5838, 0.7461, 0.7801], ["Si", 0.3651, 0.4545, 0.8078], ["O", 0.6067, 0.3115, 0.7996], ["O", 0.2367, 0.7275, 0.8087], ["O", 0.8599, 0.3966, 0.7763], ["O", 0.2956, 0.1623, 0.6516]]}, "definitions": "The barrier for holes is the channel's valence edge less the insulator's, and that for electrons is the insulator's conduction edge less the channel's. By our own rule, the glass's valence edge passes over one filled level for every 20 anions, which in oxides usually puts it 0.2 to 0.7 eV under the highest, and with nitrogen can put it further. Its conduction edge passes over up to as many empty levels that are spread over fewer than ten atoms.", "run_times": ["r²SCAN and HSE06 on the channel's crystal (4 atoms): 11 s on 16 vCPUs (Intel Xeon).", "melt, quench and vibrations of the glass with PET-MAD, 6 runs (112 atoms): 978 to 3,005 s each on 4 vCPUs (AMD EPYC, Intel Xeon).", "r²SCAN relaxation of the glass in the DFT code, 6 runs (112 atoms): 117 to 459 s each on 16 vCPUs (AMD EPYC).", "levels of the glass in the DFT code, once with HSE06 and twice with dielectric-dependent PBE0, 6 runs (112 atoms): 226 to 379 s each on 16 vCPUs (AMD EPYC, Intel Xeon).", "melt and quench of the insulator on the channel with PET-MAD, 10 runs (289 atoms): 1,068 to 1,931 s each on 16 vCPUs (AMD EPYC, Intel Xeon).", "r²SCAN relaxation of the stack in the DFT code, 10 runs (379 atoms): 428 to 923 s each on 16 vCPUs (AMD EPYC, Intel Xeon)."]}